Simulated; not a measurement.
{"formula": "CaSnTeO6", "space_group": "P312", "property": "lattice thermal conductivity", "of": {"temperature_K": 600}, "method": {"name": "the phonons' Boltzmann equation with three-phonon, four-phonon and isotope scattering, and wave-like tunnelling between branches, on forces from r²SCAN", "program": "The DFT code, phono3py 4.13 and FourPhonon 1.3, with our own scripts for the force constants", "known_error": "In our test of r²SCAN near 300 K on 44 crystals that are bonded in three dimensions, it lay typically 13% above single crystals' measured values and 50% above polycrystals', and one in ten was off by a factor of 2."}, "notes": ["The crystal is taken as perfectly ordered, and any mixing of its elements on one kind of site, as in a solid solution, would usually lower the conductivity, and greatly if their masses differ widely.", "The conductivity is a mean over directions, for the perfect lattice as it is at 0 K, whether or not that survives to this temperature.", "The force constants were fitted to the forces in 158 randomly displaced supercells, with Born charges found by perturbation theory with r²SCAN.", "The strongest bonds set the cubic forces' share, which says little of a loosely held atom.", "The carriers' medians are weighted by the heat that each mode carries, and that of the free path needn't be the product of the other two. These medians follow whichever modes still carry the heat, so more scattering can raise them.", "The carriers' speed along a direction is only its part that way, and the figures that name no direction are of the mean.", "Branches are counted from the lowest at each wavevector.", "The phonons' mesh has 1,331 wavevectors, and a listed mode's share of the heat is that of all its equivalent wavevectors together. The modes nearest Γ also stand for the longer waves that the mesh misses, so their shares, and those of the lowest frequencies, depend on the mesh.", "Tunnelling between branches is in the conductivity, and is left out of the shares of the heat and of the medians.", "The grains' walls are taken to scatter every phonon. The values by axis within one grain have the bulk crystal's tunnelling.", "Wavevectors q are in the reciprocal axes of the conventional cell.", "The values leave out spin–orbit coupling.", "The remaining notes are on the crystal's structure and ground state.", "The gap in r²SCAN is typically 20 to 30% too narrow, by our tests."], "structure": {"cell": {"a": 5.282, "c": 5.007}, "sites": [["Ca", "1a", 0, 0, 0], ["Sn", "1d", "1/3", "2/3", 0.5], ["Te", "1f", "2/3", "1/3", 0.5], ["O", "6l", 0.3762, 0.0187, 0.7169]], "relaxed_in": "r²SCAN", "starting_structure": "a calculated one, made by putting other elements into a structure from the Materials Project or the Crystallography Open Database and relaxing it with the learned potential PET-OMat"}, "values": {"conductivity_W_per_m_K": 4.8, "conductivity_by_axis_W_per_m_K": {"a": 5.9, "b": 5.9, "c": 2.6}, "isotopically_pure_conductivity_W_per_m_K": 4.9, "conductivity_in_100_nm_grains_W_per_m_K": 3.7, "conductivity_by_axis_within_one_100_nm_grain_W_per_m_K": {"a": 4.6, "b": 4.6, "c": 2.0}, "frequency_below_which_heat_is_carried_in_100_nm_grains_cm-1": {"50%": 90, "90%": 228}, "percent_of_heat_by_the_lowest_three_branches_in_100_nm_grains": 70, "lattice_thermal_diffusivity_mm2_per_s": 1.7, "isochoric_heat_capacity_MJ_per_m3_K": 2.83, "heat_carriers": {"median_free_path_nm": 18, "median_speed_km_per_s": 3.0, "median_lifetime_ps": 5.6, "percent_of_heat_capacity_that_carries_half_the_heat": 1.4}, "heat_carriers_along_the_best_direction": {"median_speed_km_per_s": 2.6, "median_lifetime_ps": 5.6, "percent_of_heat_capacity_that_carries_half_the_heat": 0.79}, "heat_carriers_along_the_worst_direction": {"median_speed_km_per_s": 1.6, "median_lifetime_ps": 7.2, "percent_of_heat_capacity_that_carries_half_the_heat": 0.61}, "frequency_below_which_heat_is_carried_cm-1": {"50%": 78, "90%": 196}, "percent_of_heat_by_frequency_cm-1": {"0 to 50": 26, "50 to 100": 38, "100 to 150": 20, "150 to 200": 6, "200 to 250": 3, "250 to 300": 2, "over 300": 5}, "percent_of_heat_by_branch": {"1": 20, "2": 22, "3": 33, "4": 12, "5": 1, "6": 1, "7 to 27": 10}, "modes_that_carry_the_most_heat": [{"branch": 3, "at": "q = (1/11, 0, 0)", "equivalent_wavevectors": 6, "frequency_cm-1": 46, "speed_km_per_s": 6.8, "lifetime_ps": 24, "percent_of_heat": 7.1}, {"branch": 3, "at": "q = (1/11, 0, 1/11)", "equivalent_wavevectors": 12, "frequency_cm-1": 52, "speed_km_per_s": 6.1, "lifetime_ps": 8.2, "percent_of_heat": 3.2}, {"branch": 1, "at": "q = (1/11, 0, 1/11)", "equivalent_wavevectors": 12, "frequency_cm-1": 28, "speed_km_per_s": 3.0, "lifetime_ps": 31, "percent_of_heat": 3.0}, {"branch": 2, "at": "q = (1/11, 0, 1/11)", "equivalent_wavevectors": 12, "frequency_cm-1": 29, "speed_km_per_s": 3.4, "lifetime_ps": 19, "percent_of_heat": 2.3}, {"branch": 3, "at": "q = (1/11, 1/11, 0)", "equivalent_wavevectors": 6, "frequency_cm-1": 78, "speed_km_per_s": 6.6, "lifetime_ps": 11, "percent_of_heat": 2.2}, {"branch": 2, "at": "q = (1/11, 0, 0)", "equivalent_wavevectors": 6, "frequency_cm-1": 24, "speed_km_per_s": 3.6, "lifetime_ps": 26, "percent_of_heat": 2.2}, {"branch": 3, "at": "q = (2/11, −1/11, 1/11)", "equivalent_wavevectors": 6, "frequency_cm-1": 78, "speed_km_per_s": 5.9, "lifetime_ps": 12, "percent_of_heat": 1.8}, {"branch": 3, "at": "q = (2/11, 0, 1/11)", "equivalent_wavevectors": 12, "frequency_cm-1": 92, "speed_km_per_s": 6.1, "lifetime_ps": 5.7, "percent_of_heat": 1.7}], "heat_capacity_weighted_anharmonic_linewidth_percent_of_frequency": 2.1, "cubic_forces_at_classical_thermal_displacements_percent_of_harmonic": 19, "four_phonon_percent_of_heat_carrying_phonons_scattering": 7, "tunnelling_percent_of_conductivity": 6}, "ground_state": {"method": "r²SCAN", "program": "dft", "energy_above_hull_meV_per_atom": 0, "magnetic_order": "none"}, "notes_on_the_results": {"notes": ["The conductivity would be 8% higher without four-phonon scattering, and unchanged in the relaxation-time approximation.", "Our own correction for the longest sound waves, which phono3py's mesh samples poorly, gives 9% of the conductivity.", "Tunnelling isn't calculated again for the mean values without four-phonon scattering, with one isotope of each element and in grains, but is held at 0.28 W/(m K).", "By the fitted force constants, the lowest optical mode at Γ is 129 cm⁻¹, moving the atoms mostly along c, with 52% of its kinetic energy on Sn, 36% on Te and 12% on O; and the lowest mode of the waves that double the cell, at L, is 70 cm⁻¹, with 41% of its kinetic energy on Sn, 22% on Te, 21% on Ca and 16% on O.", "A separate calculation of its harmonic spectrum, by frozen waves, found no imaginary mode at its own wavevectors."]}, "run_times": {"this_property": ["Drawing of randomly displaced supercells: 1 s on 4 vCPUs (Intel Xeon).", "r²SCAN single point, 148 runs: from 10 s (27 atoms, 9 k-points) to 40 s (45 atoms, 9 k-points) on 4 vCPUs, summing to 45 min.", "r²SCAN single point, 14 runs (45 atoms, 12 k-points): 10 to 13 s each on 16 vCPUs (AMD EPYC), summing to 2.6 min.", "r²SCAN DFPT permittivity and Born charges with their ground state (9 atoms, 96 k-points, further k-points of its own for the field's response): 21 s on 4 vCPUs (AMD EPYC).", "phono3py and FourPhonon, phonon Boltzmann transport with three-phonon scattering and randomly sampled four-phonon processes, after a fit of force constants to given forces (9 atoms, 1,331 three-phonon q-points): 3.8 min on 16 vCPUs (Intel Xeon).", "Together these used 4.7 vCPU-hours."]}}